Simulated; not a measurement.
{"formula": "Li4Ta3NbO12", "space_group": "R3", "property": "vacancy", "of": {"defect": "O vacancy", "site": ["O", "9b", 0.0469, 0.3436, 0.6066], "charge": 0}, "method": {"name": "r²SCAN supercell, relaxed in a fixed cell", "program": "dft", "known_error": "In 25 pure metals the vacancy's energy was 0.3 eV from the measured one on average and up to 1.1 eV off, and O's in twelve oxides 0.8 eV and up to 1.9; no alloy or metallic compound was checked, and of magnetic compounds only two oxides, whose O vacancies were 0.3 and 0.9 eV too high."}, "notes": ["It is in a supercell of 80 atoms that repeats every 10.3 Å.", "In the compound the chemical potential of O is at most its element's, and wherever it is lower, the vacancy costs less by as much.", "Only the neutral defect was calculated, though in a crystal with a gap a charged one may cost less.", "An element's sites are numbered in the order in which the structure lists them.", "The values leave out spin–orbit coupling.", "The remaining notes are on the crystal's structure and ground state.", "In a wide-gap oxide of Ti, V, Nb, Ta, Mo or W, the gap in r²SCAN is typically 0 to 15% below the measured edge of absorption, by our tests."], "values": {"formation_energy_with_its_atom_put_in_its_element_eV": 6.65, "the_same_with_no_atom_moved_eV": 6.84, "element_as": "O₂ molecules", "change_of_net_moment_muB": 0.0}, "structure": {"cell": {"a": 5.136, "c": 27.638}, "sites": [["Li", "3a", 0, 0, 0], ["Li", "3a", 0, 0, 0.2489], ["Li", "3a", 0, 0, 0.4987], ["Li", "3a", 0, 0, 0.7482], ["Ta", "3a", 0, 0, 0.1405], ["Ta", "3a", 0, 0, 0.3905], ["Ta", "3a", 0, 0, 0.8904], ["Nb", "3a", 0, 0, 0.6402], ["O", "9b", 0.0459, 0.7025, 0.3567], ["O", "9b", 0.0469, 0.3439, 0.1067], ["O", "9b", 0.0469, 0.3436, 0.6066], ["O", "9b", 0.0471, 0.703, 0.8567]], "relaxed_in": "r²SCAN", "starting_structure": "an ordered model of a disordered alloy, made by putting other elements into a structure from the Materials Project or the Crystallography Open Database and relaxing it with the learned potential PET-OMat"}, "ground_state": {"method": "r²SCAN", "program": "dft", "energy_above_hull_meV_per_atom": 1, "magnetic_order": "none"}, "notes_on_the_results": {"notes": ["Of the sites that DFT relaxed, the cheapest is O3.", "Relaxing moves the nearest atoms: 1 Nb by 0.11 Å outwards; 1 Li by 0.14 Å outwards; 1 Ta by 0.03 Å outwards.", "The crystal's gap in r²SCAN is 4.15 eV, and the vacancy leaves 2.0 electrons in it, about 3.3 eV above the valence band.", "A learned potential (PET-OMat) gave DFT its first guesses, and found no other low minimum by pushing the atoms around this vacancy. Also relaxed: O1, 0.10 eV higher (its largest move is Li's 0.12 Å and its highest filled level lies about 3.3 eV above the valence band); O4, 0.20 eV higher (its largest move is O's 0.11 Å and its highest filled level lies about 3.3 eV above the valence band); O2, 0.23 eV higher (its largest move is O's 0.11 Å and its highest filled level lies about 3.3 eV above the valence band)."]}, "run_times": {"this_property": ["The learned potential PET-OMat, relaxations of a supercell with a vacancy (79 atoms, 4 defect positions): 66 s on 16 vCPUs (Intel Xeon).", "r²SCAN relaxation in a fixed cell, 6 runs (2×2×2 k-mesh): from 37 s (80 atoms, 6 steps) to 96 s (79 atoms, spin-polarised, 8 steps) on 16 vCPUs (AMD EPYC), summing to 5.4 min.", "r²SCAN single point, 14 runs (79 atoms): from 18 s (2×2×2 k-mesh) to 2.1 min (25 k-points, spin-polarised) on 16 vCPUs (AMD EPYC), summing to 11 min.", "r²SCAN single point (20 atoms, 100 k-points): 14 s on 4 vCPUs (Intel Xeon 6975P-C).", "Together these used 4.8 vCPU-hours.", "Its runs, timed or not, include those on the perfect crystal, but not any shared ones behind its element's energy."]}}